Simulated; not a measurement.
{"formula": "Li4TaNb3O12", "space_group": "R3", "property": "point defect", "of": {"defect": "Li on Nb's site", "site": ["Nb", "3a", 0, 0, 0.1076]}, "method": {"name": "r²SCAN supercell at one k-point, searched from several starting structures in PBEsol, relaxed in VASP, given its energies by single points in our DFT code, corrected for its size, and set against HSE06's band edges, with VASP's changes of energy in a larger supercell of 220 atoms", "program": "VASP 6.6.1 for the supercells' structures, with our DFT code for their energies, our DFT code for the band edges and the permittivity, and pydefect 0.10.1 for the correction", "known_error": "This sort of defect wasn't checked systematically, but donors' levels deeper than 0.1 eV were 0.4 eV from measured ones on average, and anion vacancies' 0.6 eV; formation energies were 0.5 eV off for Schottky and Frenkel pairs, nearly all in halides, and a like calculation of neutral oxygen vacancies was 0.8 eV off; those tests had no larger supercell. All those tests but the oxygen vacancies' had VASP's energies for the supercells, and not our DFT code's. The cells weren't relaxed again in our DFT code, which would usually change the energies only slightly."}, "notes": ["The remaining notes are on the crystal's structure and ground state.", "In a wide-gap oxide of Ti, V, Nb, Ta, Mo or W, the gap in r²SCAN is typically 0 to 15% below the measured edge of absorption, by our tests."], "caution": "Some of these results are doubtful; see the notes after them.", "values": {"host_band_gap_eV": 5.03, "stable_charges": [2, 1, 0, -4], "further_charges_may_be_stable": true, "transition_levels": [{"charges": "+2/+1", "above_valence_band_eV": 0.07, "below_conduction_band_eV": 4.97}, {"charges": "+1/0", "above_valence_band_eV": 1.89, "below_conduction_band_eV": 3.14}, {"charges": "0/-4", "above_valence_band_eV": 2.04, "below_conduction_band_eV": 2.99}], "formation_energy_with_fermi_level_at_valence_band_top_eV": {"+2": 3.37, "+1": 3.43, "0": 5.32, "-1": 7.44, "-2": 9.97, "-4": 13.48}, "formation_energy_with_fermi_level_in_mid_gap_eV": 3.42, "growth_for_these_energies": {"favours_the_defect": "most", "chemical_potentials_from_elements_at_0_K_eV": {"Li": -2.97, "Nb": -7.71}, "in_equilibrium_with": ["O₂ gas at 1000 K and 1 bar", "solid LiTaO₃ from the Materials Project", "solid Li₃NbO₄ from the Materials Project"]}, "opposite_growth": {"chemical_potentials_from_elements_at_0_K_eV": {"Li": -2.01, "Nb": -1.31}, "in_equilibrium_with": ["solid LiTaO₃ from the Materials Project", "solid LiNb₃O₈ from the Materials Project", "solid LiNbO₂ from the Materials Project"], "adds_to_formation_energy_eV": 5.45}, "unpaired_electrons": {"+2": 0, "+1": 1, "0": 0, "-4": 0}}, "structure": {"cell": {"a": 5.137, "c": 27.725}, "sites": [["Li", "3a", 0, 0, 0], ["Li", "3a", 0, 0, 0.248], ["Li", "3a", 0, 0, 0.4984], ["Li", "3a", 0, 0, 0.7486], ["Ta", "3a", 0, 0, 0.3573], ["Nb", "3a", 0, 0, 0.1076], ["Nb", "3a", 0, 0, 0.6077], ["Nb", "3a", 0, 0, 0.8577], ["O", "9b", 0.0099, 0.3783, 0.4732], ["O", "9b", 0.0105, 0.6318, 0.723], ["O", "9b", 0.0101, 0.6316, 0.2232], ["O", "9b", 0.0108, 0.3799, 0.9732]], "relaxed_in": "r²SCAN", "starting_structure": "an ordered model of a disordered alloy, made by putting other elements into a structure from the Materials Project or the Crystallography Open Database and relaxing it with the learned potential PET-OMat"}, "ground_state": {"method": "r²SCAN", "program": "our DFT code", "energy_above_hull_meV_per_atom": 1, "magnetic_order": "none"}, "notes_on_the_results": {"notes": ["Charges from +4 to −4 were calculated, in a supercell of 80 atoms whose images lie 10.3 Å apart. There, at one mean-value k-point, away from Γ, VASP relaxed 185 defect structures with PBEsol, and then, with r²SCAN, the best at each charge that the defect held. A relaxation stops, often at its first step in the second functional, once it is predicted to gain under 4 meV more in the first or 8 meV in the second, and that gain is counted. One that runs out of steps may have up to 50 meV left. The size correction (after Kumagai and Oba) uses a static permittivity of 26 to 41 by axis. Each of three sites of Nb had its own search through the charges. The numbers here are for the site Nb1, on which the defect costs least in r²SCAN, to within 0.05 eV, at a charge of 0.", "Aligned by the mean electrostatic potential, HSE06's valence-band top lies 0.72 eV below r²SCAN's, and its conduction-band bottom 0.37 eV above r²SCAN's, whose gap is 3.94 eV with the supercell's settings. These values leave out spin–orbit coupling, which narrows the ground state's gap by 0.05 eV. Unless it is said below, a deep level stays put while those edges move, so its depth changes by that edge's shift.", "The formation energies and levels are from single points in our DFT code with r²SCAN, at the same k-point, on the structures that VASP relaxed: the perfect cell's and the defect's at charges of +4, +3, +2, +1, 0, −1, −2, −3 and −4, and also as the trapped hole distorts it. The elements' energies are our DFT code's too, as the chemical potentials are. The structures, the spins, the orbitals that decide which states count, the changes in the larger supercell and the relaxation that follows a capture are VASP's. So are r²SCAN's own gap and band edges above, and the energy by which the perfect crystal traps a carrier, which therefore compares only roughly with the energies here. Any other structure's energy is VASP's, plus the two codes' difference at the nearest of those charges.", "With r²SCAN, VASP also relaxed the states that are stable or nearly so in a larger supercell, of 220 atoms whose images lie 13.6 Å apart, and corrected them likewise. That changed their energies by +0.25 eV at +2, +0.04 eV at +1, −0.01 eV at 0, −0.03 eV at −1, +0.02 eV at −2, +0.29 eV at −3 and +0.21 eV at −4. The results include those changes, while the structures, the relaxation that follows a capture and any other state's energy are the first cell's. Counting from the valence-band top, the first cell alone gave (+2/+1) at 0.28 eV; (+1/0) at 1.94 eV; (0/−4) at 1.99 eV. A still larger cell might move (+2/+1) and the formation energy by up to as much again, either way.", "The level (0/−4) takes more than one electron at once (negative U), and there the charge −1 lies 0.08 eV higher, −2 lies 0.57 eV higher and −3 lies 0.68 eV higher with its hole self-trapped (and its self-interaction taken out).", "At a charge of −4, it has 6 O at 2.09 Å and 2 Li at 2.46 to 2.53 Å, where Nb had 6 O at 1.88 to 2.12 Å, and one Li atom has moved 1.6 Å towards the defect's site. At a charge of 0, it has 6 O at 1.88 to 2.11 Å, where Nb had 6 O at 1.88 to 2.12 Å, and lies 0.5 Å off the site, and one O atom has moved 1.8 Å off its site. At a charge of +1, with one unpaired electron and 90% of the atoms' spin on three O, it has 5 O at 1.82 to 2.15 Å, where Nb had 6 O at 1.88 to 2.12 Å (of which 1 O is now 2.24 Å away), and lies 0.7 Å off the site, and one O atom has moved 1.8 Å off its site. At a charge of +2, it has 5 O at 1.76 to 2.10 Å, where Nb had 6 O at 1.88 to 2.12 Å (of which 1 O is now 2.68 Å away), and lies 0.9 Å off the site, and one O atom has moved 1.5 Å off its site.", "At a charge of −2 it or the atoms near it can rearrange, but the best such structure that was found misses being stable by 0.57 eV where it comes nearest: it has 6 O at 1.93 to 2.22 Å, where Nb had 6 O at 1.88 to 2.12 Å, and lies 0.3 Å off the site, and one O atom has moved 2.0 Å off its site.", "These energies put the crystal 1 meV per atom above its competing phases of other formulas, which is within the functional's error, so it is taken as level with them, which narrows the chemical potentials' range or fixes them.", "At a charge of 0 the defect can capture an electron from the conduction-band bottom, which frees 2.91 eV. Its luminescence isn't settled, since with the atoms held the charge of −1 didn't stay on the defect, so these numbers are only for information. The atoms then move, by 7.4 amu^½ Å in mass-weighted distance, and give 2.63 eV to phonons, so the emission peaks at 0.28 eV. Of that relaxation, 0.25 eV is the correction for the cell's size, mostly for the ions' polarisation beyond it. The motion and its forces are only those within the cell. By the forces that set off that motion, the phonons' mean energy is 15 meV, and so the Huang–Rhys factor is 175. That makes the band 0.47 eV wide at half its height in the cold, and 0.88 eV at 300 K. The two states' parabolas cross 0.01 eV up, which is the classical barrier to capture without light. Any error in HSE06's gap passes into these energies. This capture is at the level (0/−1), 2.12 eV above the valence-band top and 2.91 eV below the conduction-band bottom. That isn't among the levels above, since the state at a charge of −1 misses being stable by 0.08 eV where it comes nearest. In that state, with one unpaired electron and 93% of the atoms' spin on two O, it has 5 O at 1.90 to 2.01 Å, where Nb had 6 O at 1.88 to 2.12 Å (of which 1 O is now 2.40 Å away), and lies 0.5 Å off the site, and one O atom has moved 0.9 Å off its site.", "That near the valence-band top, and at so high a charge, (+2/+1) may not lie in the gap at all, given the error of the correction for the cell's size.", "The levels on the other sites are only for information, and are from r²SCAN's energies in the first supercell, counted from HSE06's valence-band top. On Nb3 it costs 0.13 eV less in mid-gap, and has (+1/−1) at 1.76 eV; (−1/−4) at 1.93 eV. On Nb2 it costs 0.08 eV more in mid-gap, and has (+4/+1) unsettled at 1.17 eV; (+1/0) at 1.81 eV; (0/−4) at 2.00 eV. So a lower state on another site may have been missed.", "These further numbers aren't settled. A state at a charge of +3 isn't counted, since this method can't put a further, loosely held hole on the same footing as the trapped first one. If it is counted, then by r²SCAN's own states, at +4, +3, +2, +1, 0, −1, −2, −3 and −4, without the trapped one, (+3/+1) lies 0.81 eV above the valence-band top.", "With the Fermi level at the valence-band top, the formation energy is 12.12 eV at a charge of −3. By these runs that charge is never stable.", "O₂ is taken as no richer than at 1000 K and 1 bar, and all else is at 0 K. With the Fermi level less than 1.66 eV below the conduction-band bottom its energy is below zero, so it would form until it had pushed the Fermi level back.", "The level (+2/+1) lies inside r²SCAN's own valence band, and would leave the gap if it moved with that edge to HSE06's. By this method, the last hole at a charge of +2 is bound hardly more deeply, if at all, than one that traps itself in the perfect crystal, which gains 0.73 eV with its self-interaction avoided. So it may belong or pass to the host, and that charge may not be stable. This Li has no valence electron left to give once the defect's charge is −4, so at 0 and +2 the further holes are on the host's atoms, some of which may have formed a new bond. Only the nearest neighbours are listed, so longer bonds may be left out. An element's sites are numbered in the order in which the structure lists them. In such a compound of Nb and Ta, HSE06's gap may be too wide as well as too narrow, and the levels' depths err with it. The edges' error also passes into the formation energies of charged states, and of those with a shallow or localised carrier."]}, "run_times": {"this_property": ["Our DFT code, r²SCAN single point, 12 runs: from 5 s (20 atoms, 49 k-points) to 2.5 min (80 atoms, 1 k-point, charged cell) on 4 vCPUs, summing to 7.6 min.", "Our DFT code, HSE06 single point with band energies (20 atoms, 32 k-points, bands at 6 k-points): 65 s on 16 vCPUs (AMD EPYC).", "Our DFT code, r²SCAN single point with band energies, 2 runs (20 atoms, 108 k-points): 17 s (bands at 4 k-points) and 39 s (bands at 14 k-points) on 4 vCPUs.", "Our DFT code, r²SCAN DFPT Γ-point phonons, permittivity and Born charges with their ground state (20 atoms, 49 k-points, further k-points of its own for the field's response): 37 s on 16 vCPUs (AMD EPYC).", "pydefect, finite-size charge corrections, 204 runs: 2 to 6 s each on 4 vCPUs, summing to 8.4 min.", "Its runs, timed or not, include those on the perfect crystal, and any on an element, but not those behind its hull of competing phases."]}}